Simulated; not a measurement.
{"formula": "ScRh2Pt", "space_group": "P4/mmm", "property": "electric field gradients and quadrupole couplings", "method": {"name": "r²SCAN", "program": "dft", "known_error": "These runs use's own PAW data, which differ from the ground state's."}, "notes": ["The gradients are for atoms at rest. Vzz is the tensor's principal value of largest size. A coupling is the size of eQVzz/h, for the isotope's tabulated quadrupole moment Q (Stone, IAEA, INDC(NDS)-0833, 2021).", "Spin–orbit coupling is left out, which can move the gradients at and beside Pt. In our tests it moved some heavy elements' by next to nothing, and Bi's in Bi₂Se₃ by over half.", "We haven't compared a gradient at Pt with measurement, so the known error doesn't cover it."], "caution": "Some of these results are doubtful; see the notes after them.", "structure": {"cell": {"a": 3.944, "c": 3.878}, "sites": [["Sc", "1a", 0, 0, 0], ["Rh", "2e", 0, 0.5, 0.5], ["Pt", "1c", 0.5, 0.5, 0]], "relaxed_in": "r²SCAN", "starting_structure": "a calculated one from the Alexandria database"}, "values": {"sites": {"Sc": {"Vzz_1e21_V_per_m2": 0.34, "asymmetry": 0.0, "isotope": "45Sc", "quadrupole_coupling_size_MHz": 1.81, "highest_NQR_line_MHz": 0.388}, "Rh": {"Vzz_1e21_V_per_m2": -4.19, "asymmetry": 0.46}, "Pt": {"Vzz_1e21_V_per_m2": -11.8, "asymmetry": 0.0, "Vzz_axis": "along c"}}}, "ground_state": {"method": "r²SCAN", "program": "dft", "energy_above_hull_meV_per_atom": 0, "magnetic_order": "none"}, "notes_on_the_results": {"notes": ["By Löwdin's projections in the DFT code, Pt's d orbitals hold 8.91 electrons, and dxy + dx²−y² − (dxz + dyz)/2 − dz² is +0.06, with z along the axis of Vzz. These counts move charge from anions to cations, so they compare only between sites with like neighbours, and to about 0.03 electron. A positive imbalance makes Vzz more positive, but uneven p orbitals, which aren't counted, often outweigh it.", "The gradient at Pt is what is left of large parts that cancel.", "At Sc and Rh, a coarser mesh of k-points may change the gradient by up to a quarter, or by 0.04 × 10²¹ V/m² where it is small."]}, "run_times": {"this_property": ["r²SCAN single point with electric field gradients (4 atoms, 15,680 k-points): 91 s on 4 vCPUs (Intel Xeon).", "r²SCAN single point with electric field gradients on a coarser k-mesh as a check (4 atoms, 6,300 k-points): 47 s on 4 vCPUs (Intel Xeon).", "r²SCAN single point (4 atoms, 3,528 k-points): 21 s on 4 vCPUs (AMD EPYC).", "Together these used 11 vCPU-minutes."]}}